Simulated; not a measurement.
{"formula": "Ba2MnO3", "space_group": "C2/c", "property": "pair of antisites", "of": {"defect": "Ba and Mn on each other's sites", "charge": 0}, "method": {"name": "r²SCAN+U (U = 1.7 eV on Mn) supercell, relaxed in a fixed cell", "program": "dft", "known_error": "It wasn't checked against measurement; in our tests larger cells changed it by up to 0.52 eV, and may change it by more where the two atoms aren't neighbours or leave their sites."}, "notes": ["Two nearby atoms of unlike elements, from among Ba and Mn, were exchanged in an antiferromagnetic supercell of 72 atoms that repeats every 10.5 Å, and all atoms were relaxed in the fixed cell.", "Only the neutral defect was calculated, though in a crystal with a gap a charged one may cost less.", "An element's sites are numbered in the order in which the structure lists them.", "The remaining notes are on the crystal's structure and ground state.", "A measured crystal that otherwise matches it is reported with a distortion to a lower symmetry, which the calculated one lacks.", "In our tests on oxides of divalent Mn or Ni, the gap in r²SCAN with a U was mostly too narrow, by up to 1.8 eV.", "r²SCAN+U can choose the wrong magnetic order, or give one to a crystal that really has none."], "caution": "Some of these results are doubtful; see the notes after them.", "structure": {"cell": {"a": 5.825, "b": 11.6, "c": 12.696, "beta": 93.76}, "sites": [["Ba", "8f", 0.2292, 0.2056, 0.3498], ["Ba", "8f", 0.2353, 0.1052, 0.9262], ["Mn", "8f", 0.2156, 0.4967, 0.8323], ["O", "4e", 0, 0.005, 0.25], ["O", "4e", 0, 0.3929, 0.25], ["O", "8f", 0.1842, 0.3268, 0.8683], ["O", "8f", 0.2276, 0.0979, 0.5357]], "relaxed_in": "r²SCAN+U (U = 1.7 eV on Mn)", "starting_structure": "a measured one from the Crystallography Open Database"}, "values": {"energy_to_exchange_two_nearby_atoms_eV": 3.08}, "ground_state": {"method": "r²SCAN+U", "program": "dft", "energy_above_hull_meV_per_atom": 0, "magnetic_order": "antiferromagnetic"}, "notes_on_the_results": {"notes": ["The cheapest pair is Ba2–Mn (3.28 Å), whose exchange takes 3.08 eV.", "The mean distance to the atoms that were nearest to each site goes from 2.76 to 2.59 Å with Mn on Ba2's site (6 O, which end at 2.03 to 3.85 Å) and from 2.03 to 2.47 Å with Ba on Mn's site (4 O, which end at 2.38 to 2.56 Å). Those atoms are each site's nearest before the swap, and needn't be so afterwards. The distances that shorten by 0.4 Å or more, to under 3.6 Å, are 2 Ba–Mn from 3.77 to 3.33 Å, 3 Mn–O from 2.73 to 2.07 Å, 1 Ba–Mn from 4.15 to 3.58 Å, 1 Mn–O from 2.80 to 2.15 Å, 1 Ba–O from 4.66 to 3.13 Å, 1 Ba–O from 3.97 to 3.24 Å and 7 more, which may include new bonds. In all, 1 Mn and 2 O move by 0.7 to 1.4 Å.", "The exchanged atoms' moments: Mn +4.0 μB, against +3.9 on its own site. Each is counted in a sphere whose size follows the atom's shortest bond, so part of a change can come from that. The crystal's gap in r²SCAN+U is 2.74 eV, and the swap leaves no level deep in it, and no free electrons or holes. Its filled levels lie up to about 0.1 eV above the valence band.", "With a U, electrons can settle in several states. Those beside the swap weren't fully searched, and no start moved an electron between atoms, so a lower state may have been missed.", "One Ba lies 6.9 Å away, about as far as the supercell reaches, yet its bond to one O, which is 7.1 Å from the defect, goes from 3.14 to 3.25 Å. So the distortion may be that of the defect and its copies together, and a lone one's may differ. A learned potential (PET-OMat) gave DFT its first guesses. It also pushed the atoms around this pair to look for other minima, and the lowest that it reached in that way led DFT to the form that counts. Also relaxed: another Ba2–Mn (3.28 Å) from a pushed guess, at the same energy; Ba2–Mn (3.28 Å) from its first guess, 0.07 eV higher; another Ba2–Mn (3.28 Å) from its first guess, 0.07 eV higher; Ba1–Mn (3.32 Å), 0.09 eV higher; another Ba1–Mn (3.32 Å) from its first guess, 0.09 eV higher; Ba2–Mn (3.36 Å) from a pushed guess, 0.15 eV higher; Ba1–Mn (3.80 Å) from a pushed guess, 0.23 eV higher; Ba1–Mn (3.46 Å), 0.30 eV higher; another Ba1–Mn (3.46 Å) from its first guess, 0.30 eV higher; another Ba1–Mn (3.80 Å) from a pushed guess, 0.32 eV higher; another Ba1–Mn (3.32 Å) from a pushed guess, 0.38 eV higher; another Ba2–Mn (3.36 Å), 0.38 eV higher; and 11 more.", "The remaining notes are on the crystal's structure and ground state.", "The crystal's relaxation began in space group Cc with 24 atoms in the primitive cell, and ended within 0.03 Å of the higher symmetry of space group C2/c."]}, "run_times": {"this_property": ["The learned potential PET-OMat, relaxations of a supercell with an antisite pair (72 atoms, 16 defect positions): 2.7 min on 16 vCPUs (AMD EPYC).", "r²SCAN+U relaxation in a fixed cell, 31 runs (72 atoms, 9 k-points, spin-polarised): from 78 s (5 steps) to 2.2 min (6 steps) on 16 vCPUs (AMD EPYC), summing to 52 min.", "r²SCAN+U single point, 32 runs (spin-polarised): from 20 s (24 atoms, 27 k-points) to 2.1 min (72 atoms, 18 k-points) on 16 vCPUs (AMD EPYC), summing to 34 min.", "Together these used 24 vCPU-hours.", "Its runs, timed or not, include those on the perfect crystal."]}}